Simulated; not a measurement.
{"formula": "BaAu2Zn", "space_group": "Pnma", "property": "Mössbauer parameters", "of": {"nucleus": "197Au"}, "method": {"name": "r²SCAN", "program": "dft", "known_error": "Those of linear gold(I) were 11 to 38% too small, and those of square-planar gold(III) up to 1.9 mm/s off, most of all where the measured one is near zero."}, "notes": ["Spin–orbit coupling is left out, which can move the gradients at and beside Au. In our tests it moved some heavy elements' by next to nothing, and Bi's in Bi₂Se₃ by over half.", "Where the asymmetry is near 1, the signs and Vzz's axis say little.", "The line was fitted to shifts from −1.47 to +2.45 mm/s, so one outside that range may be further off."], "values": {"sites": {"Au": {"isomer_shift_mm_per_s": null, "quadrupole_splitting_mm_per_s": -3.11, "Vzz_1e21_V_per_m2": -26.1, "asymmetry": 0.88, "Vzz_axis": "towards a neighbouring Zn"}}}, "structure": {"cell": {"a": 8.159, "b": 7.271, "c": 6.405}, "sites": [["Ba", "4c", 0.027, 0.25, 0.1412], ["Au", "8d", 0.1687, 0.0576, 0.5801], ["Zn", "4c", 0.361, 0.25, 0.8522]], "relaxed_in": "r²SCAN", "starting_structure": "a calculated one from the Alexandria database"}, "ground_state": {"method": "r²SCAN", "program": "dft", "energy_above_hull_meV_per_atom": 67, "magnetic_order": "none"}, "notes_on_the_results": {"notes": ["The parameters are for atoms at rest. Velocities are for the γ ray of 77.3 keV. The splitting has the sign of eQVzz, for the ground level's tabulated quadrupole moment Q of +547 mb (Stone, IAEA, INDC(NDS)-0833, 2021).", "At Au the isomer shift comes out as +4.89 mm/s.", "By Löwdin's projections in the DFT code, Au's d orbitals hold 9.74 electrons, and dxy + dx²−y² − (dxz + dyz)/2 − dz² is +0.02, with z along the axis of Vzz. These counts move charge from anions to cations, so they compare only between sites with like neighbours, and to about 0.03 electron. A positive imbalance makes Vzz more positive, but uneven p orbitals, which aren't counted, often outweigh it.", "The isomer shift is against a source in Pt, from the density at the nucleus by a straight line that is fitted to the measured shifts of 12 sites. It misses those by nearly a fifth of their range, so the shift isn't given as a value."]}, "run_times": {"this_property": ["r²SCAN single point with electric field gradients (16 atoms, 504 k-points): 3.4 min on 4 vCPUs (Intel Xeon).", "r²SCAN single point with electric field gradients on a coarser k-mesh as a check (16 atoms, 240 k-points): 35 s on 4 vCPUs (Intel Xeon).", "r²SCAN single point (16 atoms, 240 k-points): 15 s on 16 vCPUs (AMD EPYC).", "Together these used 20 vCPU-minutes."]}}